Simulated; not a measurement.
{"formula": "InVF4", "space_group": "C2/c", "property": "band gap and magnetic moments under pressure", "method": {"name": "r²SCAN+U (U = 1 eV on V), from cells of slightly less and more volume with the shape and atoms relaxed, at 0 K", "program": "dft", "known_error": "In our tests of r²SCAN on nine mostly stiff crystals without moments, the gap's dE/d ln V was on average 1.0 eV from the measured one and its dE/dP 7 meV per GPa, though a soft crystal's error per GPa can be many times that, and those tests say nothing of a magnet's slopes."}, "notes": ["The remaining notes are on the crystal's structure and ground state.", "In our tests on five chlorides and bromides, the gap in r²SCAN with a U was up to 1.5 eV too narrow. We have tested no fluoride, whose gap may be several eV too narrow.", "r²SCAN+U can choose the wrong magnetic order, or give one to a crystal that really has none."], "structure": {"cell": {"a": 13.287, "b": 5.118, "c": 5.466, "beta": 107.52}, "sites": [["In", "4e", 0, 0.2329, 0.25], ["V", "4c", 0.25, 0.25, 0], ["F", "8f", 0.1106, 0.3847, 0.9284], ["F", "8f", 0.2089, 0.0555, 0.6817]], "relaxed_in": "r²SCAN+U (U = 1 eV on V)", "starting_structure": "a calculated one from the Alexandria database"}, "values": {"gap_slope_with_pressure_meV_per_GPa": -153, "gap_slope_with_log_volume_eV": 5.25, "least_direct_gap_slope_with_log_volume_eV": 5.15, "log_moment_slope_with_log_volume": 0.01, "hydrostatic_bulk_modulus_GPa": 34.2}, "ground_state": {"method": "r²SCAN+U", "program": "dft", "energy_above_hull_meV_per_atom": 0, "band_gap_eV": 1.06, "magnetic_order": "antiferromagnetic"}, "notes_on_the_results": {"notes": ["With 2% less and more volume (steps of 0.02 in ln V), and the shape and atoms relaxed, in the same magnetic order, the pressure changes by +0.73 and −0.64 GPa, which is a bulk modulus of 34.2 GPa. Each 1% of volume changes a by 0.25%, b by 0.32% and c by 0.36%, and the angles too.", "The r²SCAN+U gap changes by −109 meV when squeezed and by +101 meV when stretched, so dE/d ln V is 5.25 eV and dE/dP is −153.4 meV per GPa.", "The least direct gap changes by −106 meV when squeezed and by +100 meV when stretched, so its dE/d ln V is 5.15 eV and its dE/dP is −150.5 meV per GPa.", "The integral of the spin density's size, which is 0.34 μB per atom, changes by −0.02% when squeezed and by +0.03% when stretched, so d ln m/d ln V is 0.01."]}, "run_times": {"this_property": ["r²SCAN+U relaxation in a fixed cell, 7 runs (12 atoms, 243 k-points, spin-polarised): from 34 s (1 step) to 98 s (6 steps) on 16 vCPUs (AMD EPYC), summing to 8.0 min.", "r²SCAN+U single point with band energies, 3 runs (12 atoms, 243 k-points, bands at 107 k-points, spin-polarised): 24 to 33 s each on 16 vCPUs (AMD EPYC), summing to 85 s.", "Together these used 2.5 vCPU-hours."]}}